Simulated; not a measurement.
{"material": "6 layers of MoS₂, stacked as AbA CaC AbA BcB CaC AbA", "series": ["6 layers of MoS₂: the stacking changes"], "method": "Plane-wave PAW DFT in VASP, with static nuclei and a dipole correction, for a free-standing stack. It's relaxed in r²SCAN+rVV10 at 380 eV and 12×12 k-points, and again in each of rev-vdW-DF2, optB86b-vdW and LDA, on that method's own lattice. The lattice is the lone layer's. HSE06-D3(BJ) gives single points on the r²SCAN+rVV10 structures, at 350 eV and 6×6 k-points. Levels are generalised Kohn–Sham ones, on the mesh and the lines of symmetry, or for HSE06 on its mesh and at the main method's edges and valleys. Spin–orbit coupling is left out unless it's named, and starts with spin were tried in r²SCAN+rVV10. Each layer's type of structure is assumed, and it may never have been made in that form. The stacking is chosen, and keeps its threefold symmetry. It needn't be the lowest. The FFT grids are set by hand, so that compared runs share them, and VASP warns wherever one is under its accurate size.", "definitions": "A stacking's letters are its planes' sites from the bottom, with capitals for the anions and a space between layers. Two layers are parallel if the sites run the same way from the first plane of each to its second. The binding energy is against the layers alone on the same lattice, per area of one interface, and a spacing is between the facing planes of atoms. The potential's step is the electrostatic potential in the vacuum above less that below, and so is positive where the dipole points up. An electron's vacuum level is that much higher below than above. The polarisation is the dipole per area, which is ε₀ times the step. The moved electrons are those that cross the middle of a gap as the layers are put together.", "known_errors": ["Against measurements, r²SCAN+rVV10's mean absolute error, as a share of their mean, is 16% for the steps of BN's and four dichalcogenides' parallel stacks of 2 to 6 layers (chiefly Wang et al., arXiv:2108.07659, and Cao et al., arXiv:2407.20303; 14 values, mostly too low; 18% in changes between like cases, with 13 of 16 the right way; mark met); 0.3% for hexagonal layers' lattice constants, against their bulk crystals' (11 values, mostly too high; 2.2% in changes between like cases, with 53 of 53 the right way; mark met); 1.6% for the distances between layers' middles, against their bulk crystals' (13 values, mostly too high; 3.4% in changes between like cases, with 67 of 67 the right way; mark met). The marks are our own, and were set beforehand.", "r²SCAN+rVV10's steps are 10% off measured ones in bilayers and 20% in thicker stacks, for BN and dichalcogenides. It puts MoS₂'s above those of WS₂, MoSe₂ and WSe₂, where the one study of all four puts it lowest.", "The LDA has no long-range dispersion. Its binding energies in an early sample of bilayers differ from r²SCAN+rVV10's by 34% (144 cases, mostly below, and 50% at worst).", "Band edges and gaps weren't checked against measurements. These methods' gaps, HSE06's included, are usually under a free layer's quasiparticle gap."], "layers": [{"layer": "MoS₂", "structure": "trigonal prismatic (H)", "r²SCAN+rVV10": {"own_lattice_constant_A": 3.171, "strain_percent": 0.0, "size_of_its_own_step_V": 0.0}}], "each_layer_against_the_one_below": ["parallel", "parallel", "parallel", "parallel", "parallel"], "lattice_constant_A": {"r²SCAN+rVV10": 3.171, "rev-vdW-DF2": 3.163, "optB86b-vdW": 3.161, "LDA": 3.12}, "binding_energy_meV_per_A2": {"r²SCAN+rVV10": 22.18, "LDA": 12.56}, "spacings_from_the_bottom_A": {"r²SCAN+rVV10": [3.105, 3.095, 3.092, 3.095, 3.104], "rev-vdW-DF2": [3.017, 3.016, 3.015, 3.015, 3.017], "optB86b-vdW": [3.038, 3.036, 3.035, 3.035, 3.037], "LDA": [2.892, 2.896, 2.895, 2.894, 2.89]}, "potential's_step_mV": {"r²SCAN+rVV10": -168.8, "rev-vdW-DF2": -190.1, "optB86b-vdW": -178.3, "LDA": -249.5, "HSE06-D3(BJ)": -154.8}, "methods_agree_on_its_sign": "yes", "polarisation_pC_per_m": {"r²SCAN+rVV10": -1.495, "rev-vdW-DF2": -1.683, "optB86b-vdW": -1.579, "LDA": -2.209, "HSE06-D3(BJ)": -1.371}, "rise_of_the_mean_potential_at_the_atoms_from_each_layer_to_the_next_mV": {"r²SCAN+rVV10": [61.4, -55.0, -56.5, -56.5, -62.3], "rev-vdW-DF2": [70.4, -62.1, -63.4, -63.4, -71.6], "rev-vdW-DF2 with spin–orbit coupling": [70.3, -61.9, -63.3, -63.4, -71.5], "optB86b-vdW": [65.3, -58.1, -59.4, -59.6, -66.5], "LDA": [95.0, -81.5, -83.0, -83.2, -96.8], "HSE06": [56.0, -50.5, -51.8, -51.7, -56.7]}, "electrons_moved_up_across_each_gap_1e12_per_cm2": {"r²SCAN+rVV10": [-1.8, 1.78, 1.77, 1.76, 1.77]}, "gap_eV": {"r²SCAN+rVV10": 0.994, "rev-vdW-DF2": 0.849, "rev-vdW-DF2 with spin–orbit coupling": 0.82, "optB86b-vdW": 0.891, "LDA": 0.674, "HSE06": 1.413}, "valence_and_conduction_edges_against_the_vacuum_above_eV": {"r²SCAN+rVV10": [-5.604, -4.611], "rev-vdW-DF2": [-5.621, -4.772], "rev-vdW-DF2 with spin–orbit coupling": [-5.618, -4.798], "optB86b-vdW": [-5.59, -4.7], "LDA": [-5.534, -4.859], "HSE06": [-5.836, -4.423]}, "their_places": {"r²SCAN+rVV10": ["Γ, with 0%, 2%, 10%, 30%, 42% and 15% on the layers from the bottom", "K, with 0%, 100%, 0%, 0%, 0% and 0% on the layers from the bottom"], "rev-vdW-DF2 with spin–orbit coupling": ["Γ, with 0%, 1%, 7%, 28%, 46% and 18% on the layers from the bottom", "0.56 of the way from Γ to K, with 14%, 43%, 29%, 11%, 3% and 0% on the layers from the bottom"], "HSE06": ["Γ, with 0%, 3%, 12%, 32%, 40% and 14% on the layers from the bottom", "K, with 0%, 100%, 0%, 0%, 0% and 0% on the layers from the bottom"]}, "r²SCAN+rVV10_structure": {"cell_A": [[2.7463, -1.5856, 0.0], [2.7463, 1.5856, 0.0], [0.0, 0.0, 49.0]], "fractional_positions": {"S": "0.0000 0.0000 0.1511; 0.0000 0.0000 0.2147; 0.6667 0.6667 0.2781; 0.6667 0.6667 0.3417; 0.0000 0.0000 0.4048; 0.0000 0.0000 0.4685; 0.3333 0.3333 0.5316; 0.3333 0.3333 0.5952; 0.6667 0.6667 0.6583; 0.6667 0.6667 0.7219; 0.0000 0.0000 0.7853; 0.0000 0.0000 0.8489", "Mo": "0.3333 0.3333 0.1829; 0.0000 0.0000 0.3099; 0.3333 0.3333 0.4366; 0.6667 0.6667 0.5633; 0.0000 0.0000 0.6901; 0.3333 0.3333 0.8171"}}, "run_times": ["r²SCAN+rVV10 relaxation in VASP, 3 runs (3 atoms): 91 to 181 s each on 8 vCPUs (AMD EPYC).", "r²SCAN+rVV10 relaxation in VASP (18 atoms): 1,123 s on 16 vCPUs (AMD EPYC).", "r²SCAN+rVV10 single point and bands in VASP (18 atoms): 1,079 s on 32 vCPUs (Intel Xeon).", "rev-vdW-DF2 relaxation in VASP, 2 runs (3 atoms): 71 to 110 s each on 8 vCPUs (AMD EPYC).", "rev-vdW-DF2 relaxation in VASP (18 atoms): 517 s on 16 vCPUs (AMD EPYC).", "rev-vdW-DF2 single point and bands in VASP (18 atoms): 197 s on 32 vCPUs (AMD EPYC).", "rev-vdW-DF2 single point and bands with spin–orbit coupling in VASP (18 atoms): 1,276 s on 32 vCPUs (AMD EPYC).", "optB86b-vdW relaxation in VASP, 2 runs (3 atoms): 59 to 67 s each on 8 vCPUs (AMD EPYC).", "optB86b-vdW relaxation in VASP (18 atoms): 370 s on 16 vCPUs (AMD EPYC).", "optB86b-vdW single point and bands in VASP (18 atoms): 174 s on 32 vCPUs (AMD EPYC).", "LDA relaxation in VASP, 2 runs (3 atoms): 29 to 36 s each on 8 vCPUs (AMD EPYC, Intel Xeon).", "LDA relaxation in VASP (18 atoms): 620 s on 16 vCPUs (AMD EPYC).", "LDA single point and bands in VASP (18 atoms): 221 s on 32 vCPUs (AMD EPYC).", "r²SCAN+rVV10 single points with spin in VASP (18 atoms): 1,967 s on 16 vCPUs (Intel Xeon).", "r²SCAN+rVV10 single points of the layers, together and alone, in VASP (18 atoms): 886 s on 16 vCPUs (Intel Xeon).", "HSE06-D3(BJ) single point in VASP (18 atoms): 2,003 s on 32 vCPUs (AMD EPYC)."]}